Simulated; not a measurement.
{"film": "amorphous In–Ga–Zn oxide (In:Ga:Zn = 3:1:1)", "defect": "an oxygen vacancy", "method": "Plane-wave PAW DFT in VASP 6.6.1, with the potentials In_d, Ga_d_GW, Zn, O and H, at 450 eV, in a periodic amorphous cell of about 72 metal atoms, made self-consistent at the one k-point (¼, ¼, ¼). Each run begins with a rough one in PBEsol, which in a charged cell gives a BRMIX warning, as it starts from neutral atoms. Every run is a single point at a structure that r²SCAN relaxed in our DFT code, in a cell that a learned potential had quenched. A defect's structure is a minimum from a search about one site. It needn't be the lowest there, nor its charge the stable one. The cell has one defect for about 100 O, and a uniform background cancels any charge. Its O are matched to the perfect film's by the least movement, which also names any vacant site, and a distance from the defect is from the nearest of that site and its H. The O K edge is the absorption of X-rays by one O's 1s electron, in the dipole approximation, as the mean of three polarisations. The cell is made self-consistent, without spin, with a whole 1s electron or half of one taken from that O and from the cell, in the meta-GGA r²SCAN or LAK. With that density held, the empty levels are found at four special k-points. A line's energy is its level, plus the cost in total energy of the whole hole in the same functional, plus one constant for each method, which puts crystalline ZnO's highest peak at 537.6 eV, the median of seven published spectra, which span 1.1 eV. Lines are Gaussians, 1 eV wide at half height, and there are no vibrations or excitations of a second electron. Everything is for 528 to 548 eV. The edge is where the cross-section first reaches 0.25 Mb, the mean energy is weighted by it, and a peak is a maximum that stands out by 3% of the highest. An initial-state shift is the depth of r²SCAN's 1s level with no hole, less the mean in the perfect cell. For that, the levels of the half of the atoms that lie furthest from the defect are aligned with the perfect cell's. The O is the hydroxyl's, or at a vacancy the one within 4 Å whose level the vacancy changes most, up or down. It's compared with the O at the same site of the perfect film. A film's spectrum would be the mean over all its O. The initial-state shifts aren't corrected for the charged defect's periodic images or background. In, Ga and Zn count as bonded to O within 2.65, 2.35 and 2.5 Å, and to H within 2.45, 2.2 and 2.25, and H to O within 1.3.", "film's_making": "The film is modelled by 8 cubic, periodic and stoichiometric cells of 168 atoms, with no surface and no hydrogen of their own. A learned potential cooled each from a melt, at 10 K/ps from 1,900 to 700 K, at no pressure. r²SCAN relaxed the cells to zero pressure, though a cube keeps a shear stress of about 1 GPa, and aged them: it put a vacancy (neutral, and +2) or a proton at each O, or a hydride beside each metal atom, relaxed, undid that and relaxed again, and kept any form that was over 0.04 eV lower with no O–O or metal–metal bond. A wider search can still find lower ones. A sputtered or ALD film isn't made so, and its structure may differ.", "known_errors": "At three sites in r²SCAN with a whole hole, a 3×3×3 mesh in place of the four k-points changed the cross-section by 1% on average, and moved the edge and peaks by at most 0.1 eV, though a faint peak can come or go. No larger cell was tried, and no second code has repeated a spectrum.", "lab_check": "Six measured peaks of crystalline β-Ga₂O₃, In₂O₃ and Mg(OH)₂ were compared with our nearest ones. On the scale that we had fixed beforehand, from the highest peaks of ZnO and MgO, r²SCAN's with a whole hole were 1.0 eV off on average, or 30% of the peaks' spacing, which misses our bar of 15%. That matched different peaks of MgO, so after seeing the spectra we set the scale here on ZnO alone. On it the miss is 0.5 eV (15%) with a whole hole in either functional, which is no fresh test. Half a hole does as well on the oxides, but gives no separate first peak in the hydroxide. The heights weren't checked, and we found no measured spectrum of a film like these or of a defect.", "series": "O K edges: oxygen vacancies in amorphous In–Ga–Zn oxide (In:Ga:Zn = 3:1:1)", "cell": {"name": "cell 3, site 136", "atoms_with_no_defect": "In42 Ga14 Zn14 O98", "side_Å": 13.0, "film's_density_g/cm³": 6.27}, "charge": "+2", "metals_about_the_vacant_site_in_the_perfect_film": "In3Ga", "atoms_within_4_Å_of_the_defect_or_described_below,_by_their_numbers_in_this_cell,_xyz_in_Å": "the vacant site: 0.00 0.00 0.00; Ga 50: 0.79 -0.57 1.83; O 124: 2.09 -0.54 0.58; In 37: -0.58 -1.96 -1.39; In 10: 2.15 0.31 -1.31; O 74: -1.00 -0.66 2.40; O 129: 1.41 2.28 -0.14; In 39: -0.67 2.61 0.11; O 86: -2.36 1.37 0.69; O 73: -1.62 -0.31 -2.34; O 140: 1.50 -1.66 -1.92; O 78: 1.20 1.08 2.62; O 135: -2.40 -1.96 -0.12; O 159: 1.22 1.38 -2.74; In 21: -2.95 -0.59 1.38; O 148: -1.42 2.40 -1.80; O 90: -0.25 -3.44 0.01; In 12: -3.06 1.11 -1.47; O 127: 1.17 -2.20 2.59; Zn 61: 2.50 2.13 1.50; In 25: -0.62 1.08 -3.60; Zn 56: -0.57 0.99 3.75", "O": "atom 74", "is": "the most changed O within 4 Å", "neighbours_(and_how_many_O_each_metal_has)": "Ga at 1.88 Å (4 O), Zn at 2.17 Å (4 O), In at 2.20 Å (6 O), In at 2.23 Å (5 O)", "from_the_defect_Å": 2.69, "in_the_perfect_film": "Ga at 2.05 Å (5 O), Zn at 2.05 Å (4 O), In at 2.11 Å (5 O), In at 2.12 Å (5 O)", "moved_from_there_Å": 0.17, "initial-state_shift_in_r²SCAN_eV": 0.6, "of_which_the_change_from_the_perfect_film_eV": 0.42, "absorption_in_the_perfect_film": {"cross-section_in_Mb_at_every_0.5_eV_from_528_eV": {"r²SCAN, whole hole": "0.00 0.00 0.00 0.00 0.00 0.01 0.03 0.10 0.22 0.42 0.58 0.68 0.83 0.93 0.91 0.86 0.79 0.72 0.75 0.83 0.87 0.94 0.91 0.83 0.79 0.70 0.56 0.46 0.42 0.36 0.29 0.26 0.27 0.30 0.30 0.26 0.23 0.25 0.28 0.29 0.29", "r²SCAN, half a hole": "0.00 0.00 0.00 0.00 0.01 0.03 0.07 0.15 0.28 0.41 0.52 0.68 0.81 0.88 0.93 0.87 0.79 0.78 0.86 0.89 1.01 1.12 1.11 1.11 1.10 0.97 0.78 0.69 0.59 0.45 0.35 0.34 0.38 0.39 0.33 0.29 0.29 0.32 0.32 0.32 0.32", "LAK, whole hole": "0.00 0.00 0.00 0.00 0.00 0.01 0.04 0.11 0.24 0.42 0.57 0.67 0.82 0.91 0.89 0.84 0.76 0.70 0.74 0.81 0.83 0.88 0.86 0.79 0.75 0.67 0.54 0.45 0.42 0.36 0.29 0.25 0.27 0.30 0.30 0.25 0.23 0.25 0.28 0.29 0.29"}, "peaks_in_eV_(and_Mb)": {"r²SCAN, whole hole": "534.5 (0.93), 538.6 (0.95), 544.7 (0.31)", "r²SCAN, half a hole": "535.0 (0.93), 538.6 (1.12), 544.3 (0.39)", "LAK, whole hole": "534.5 (0.91), 538.7 (0.89), 544.7 (0.31)"}, "edge_eV": {"r²SCAN, whole hole": 532.07, "r²SCAN, half a hole": 531.91, "LAK, whole hole": 532.04}, "mean_energy_eV": {"r²SCAN, whole hole": 538.43, "r²SCAN, half a hole": 538.75, "LAK, whole hole": 538.43}}, "absorption_with_the_defect": {"cross-section_in_Mb_at_every_0.5_eV_from_528_eV": {"r²SCAN, whole hole": "0.00 0.00 0.00 0.00 0.00 0.02 0.09 0.21 0.38 0.57 0.73 0.80 0.90 1.00 0.93 0.80 0.72 0.68 0.64 0.65 0.70 0.77 0.80 0.71 0.60 0.58 0.55 0.47 0.40 0.35 0.34 0.37 0.40 0.38 0.37 0.34 0.29 0.28 0.29 0.30 0.31", "r²SCAN, half a hole": "0.00 0.00 0.00 0.00 0.01 0.05 0.13 0.25 0.38 0.54 0.67 0.78 0.98 1.08 1.04 0.91 0.82 0.77 0.73 0.73 0.82 0.96 1.00 0.91 0.85 0.79 0.68 0.58 0.50 0.43 0.44 0.47 0.48 0.47 0.44 0.38 0.36 0.35 0.35 0.35 0.35", "LAK, whole hole": "0.00 0.00 0.00 0.00 0.01 0.05 0.13 0.24 0.39 0.55 0.68 0.76 0.89 1.00 0.90 0.77 0.69 0.65 0.62 0.63 0.67 0.74 0.76 0.69 0.58 0.56 0.53 0.45 0.39 0.35 0.33 0.36 0.38 0.38 0.37 0.34 0.29 0.28 0.29 0.31 0.31"}, "peaks_in_eV_(and_Mb)": {"r²SCAN, whole hole": "534.5 (1.00), 538.9 (0.80), 544.0 (0.40)", "r²SCAN, half a hole": "534.5 (1.08), 538.8 (1.01), 543.8 (0.48)", "LAK, whole hole": "534.5 (1.00), 538.9 (0.76), 544.0 (0.38)"}, "edge_eV": {"r²SCAN, whole hole": 531.64, "r²SCAN, half a hole": 531.51, "LAK, whole hole": 531.53}, "mean_energy_eV": {"r²SCAN, whole hole": 538.37, "r²SCAN, half a hole": 538.62, "LAK, whole hole": 538.35}}, "change_from_the_perfect_film_eV": {"edge": {"r²SCAN, whole hole": -0.43, "r²SCAN, half a hole": -0.4, "LAK, whole hole": -0.51}, "mean energy": {"r²SCAN, whole hole": -0.06, "r²SCAN, half a hole": -0.13, "LAK, whole hole": -0.08}}, "run_times": ["r²SCAN ground state, with core levels and field gradients, in VASP, 2 runs (167 to 168 atoms): 502 to 531 s each on 16 vCPUs (AMD EPYC, Intel Xeon).", "r²SCAN single point with a core hole, and its absorption at that density, in VASP, 2 runs (167 to 168 atoms): 2,219 to 2,364 s each on 16 vCPUs (AMD EPYC, Intel Xeon).", "r²SCAN single point with half a core hole, and its absorption at that density, in VASP, 2 runs (167 to 168 atoms): 2,362 to 2,431 s each on 16 vCPUs (AMD EPYC, Intel Xeon).", "LAK single point with a core hole, and its absorption at that density, in VASP, 2 runs (167 to 168 atoms): 2,016 to 2,335 s each on 16 vCPUs (AMD EPYC, Intel Xeon).", "LAK ground state, with core levels and field gradients, in VASP, 2 runs (167 to 168 atoms): 638 to 906 s each on 16 vCPUs (Intel Xeon)."]}